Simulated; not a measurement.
{"formula": "CsRb2Tl3Br6", "space_group": "C2/m", "property": "orbital make-up of the electronic states", "method": {"name": "r²SCAN+rVV10, with Löwdin's projections of the states", "program": "our DFT code", "known_error": "In our tests on 61 crystals, our DFT code and VASP agreed within 0.05 eV on a centre and 1 point on a share nine times in ten, but another choice of orbitals often changes a share by 10 to 60% of itself, and typically moves a centre by 0.1 eV, or by 0.3 for an early metal's d and 0.7 for a metal's p."}, "notes": ["Our DFT code projects the states on free atoms' orbitals, made orthogonal by Löwdin's method, and our own script averages over energy, so counts and shares are approximate.", "A shell's centre is the mean energy of the middle 80% of its filled states, over all its element's atoms, and its marks are the means around their 10% and 90% points. Its count includes its share of the bonds, so a formally empty shell has one too.", "Energies are from the valence-band top, and states are counted down to −17 eV. A shell may have gaps between its marks, so its centre is a mean and needn't be a level. Weight in a distant band can pull a mark far out, and the centre too.", "The shares of the highest filled and the lowest empty state are means over any states that are degenerate with them. Those within 0.3 eV can differ, since a flatter band nearby can outweigh that state.", "The rest of the states lies in shells that aren't named, such as most elements' outer s, or in no orbital, as between the atoms. Most metals' empty p shells aren't projected on, so their neighbours' counts and shares take in part of that weight.", "The empty d shell of Cs isn't projected on, so the other atoms' shares take in part of that weight.", "These states are calculated without spin–orbit coupling, which would split Br 4p, Cs 5p, Rb 4p and Tl 6p.", "The remaining notes are on the crystal's structure and ground state.", "Without spin–orbit coupling, the gap in r²SCAN+rVV10 of a halide of Tl or Pb is typically about 10% too narrow.", "With spin–orbit coupling a gap in r²SCAN+rVV10 is usually too narrow, so it needn't be nearer the real one than the gap without."], "values": {"filled_shells": {"Cs 5p": {"electrons_per_atom": 6.0, "centre_eV": -7.05, "lower_mark_eV": -7.1, "upper_mark_eV": -6.9}, "Rb 4p": {"electrons_per_atom": 6.0, "centre_eV": -9.6, "lower_mark_eV": -9.7, "upper_mark_eV": -9.5}, "Tl 6s": {"electrons_per_atom": 2.0, "centre_eV": -3.36, "lower_mark_eV": -4.2, "upper_mark_eV": -0.2}, "Tl 6p": {"electrons_per_atom": 0.8, "centre_eV": null, "lower_mark_eV": null, "upper_mark_eV": -1.4}, "Br 4p": {"electrons_per_atom": 5.6, "centre_eV": -1.31, "lower_mark_eV": -2.4, "upper_mark_eV": -0.5}}, "shares_within_0.3_eV_of_the_valence_band_top_percent": {"Br 4p": 72, "Tl 6s": 26, "the rest": 2}, "shares_within_0.3_eV_of_the_conduction_band_bottom_percent": {"Tl 6p": 66, "Br 4p": 2, "the rest": 32}, "shares_of_the_highest_filled_state_percent": {"Br 4p": 70, "Tl 6s": 27, "the rest": 3}, "shares_of_the_lowest_empty_state_percent": {"Tl 6p": 63, "Br 4p": 1, "the rest": 36}}, "structure": {"cell": {"a": 20.854, "b": 4.802, "c": 9.601, "beta": 102.55}, "sites": [["Cs", "2a", 0, 0, 0], ["Rb", "4i", 0.3321, 0, 0.6604], ["Tl", "2c", 0, 0, 0.5], ["Tl", "4i", 0.3343, 0, 0.1649], ["Br", "4i", 0.1654, 0, 0.5929], ["Br", "4i", 0.1745, 0, 0.0882], ["Br", "4i", 0.4989, 0, 0.7329]], "relaxed_in": "r²SCAN+rVV10", "starting_structure": "a calculated one from the Alexandria database"}, "ground_state": {"method": "r²SCAN+rVV10", "program": "our DFT code", "energy_above_hull_meV_per_atom": 34, "magnetic_order": "none"}, "notes_on_the_results": {"notes": ["Part of Tl 6p lies far down, among the s bands, which pull its lower mark down to −13.6 eV, and can pull its centre too, which comes out at −3.41 eV, so neither is given as a value.", "The highest energy at which Cs 5p holds most of the states is −6.95 eV, and the next band begins 2.70 eV above that. The highest energy at which Rb 4p holds most of the states is −9.50 eV, and the next band begins 2.30 eV above that."]}, "run_times": {"this_property": ["Our DFT code, r²SCAN+rVV10 single point with density of states (12 atoms, 108 k-points, 864-point k-mesh for the density of states): 38 s on 16 vCPUs (AMD EPYC)."]}}